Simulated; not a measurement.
{"formula": "Hf3Ni2AuZn3", "space_group": "P-62m", "property": "electric field gradients and quadrupole couplings", "method": {"name": "r²SCAN", "program": "our DFT code", "known_error": "These runs use's own PAW data, which differ from the ground state's."}, "notes": ["The gradients are for atoms at rest. Vzz is the tensor's principal value of largest size. A coupling is the size of eQVzz/h, for the isotope's tabulated quadrupole moment Q (Stone, IAEA, INDC(NDS)-0833, 2021).", "Spin–orbit coupling is left out, which can move the gradients at and beside Hf and Au. In our tests it moved some heavy elements' by next to nothing, and Bi's in Bi₂Se₃ by over half."], "caution": "Some of these results are doubtful; see the notes after them.", "structure": {"cell": {"a": 6.985, "c": 3.399}, "sites": [["Hf", "3f", 0.4092, 0, 0], ["Ni", "2d", "1/3", "2/3", 0.5], ["Au", "1a", 0, 0, 0], ["Zn", "3g", 0.7208, 0, 0.5]], "relaxed_in": "r²SCAN", "starting_structure": "a calculated one from the Open Quantum Materials Database"}, "values": {"sites": {"Hf": {"Vzz_1e21_V_per_m2": 9.5, "asymmetry": 0.04, "isotope": "177Hf", "quadrupole_coupling_size_MHz": 774, "highest_NQR_line_MHz": 166}, "Ni": {"Vzz_1e21_V_per_m2": 6.8, "asymmetry": 0.0, "isotope": "61Ni", "quadrupole_coupling_size_MHz": 26.6, "highest_NQR_line_MHz": 13.3}, "Au": {"Vzz_1e21_V_per_m2": 17.1, "asymmetry": 0.0, "Vzz_axis": "along c", "isotope": "197Au", "quadrupole_coupling_size_MHz": 227, "highest_NQR_line_MHz": 113}, "Zn": {"Vzz_1e21_V_per_m2": -3.36, "asymmetry": 0.84, "isotope": "67Zn", "quadrupole_coupling_size_MHz": 9.92, "highest_NQR_line_MHz": 2.7}}}, "ground_state": {"method": "r²SCAN", "program": "our DFT code", "energy_above_hull_meV_per_atom": 0, "magnetic_order": "none"}, "notes_on_the_results": {"notes": ["By Löwdin's projections in our DFT code, Au's d orbitals hold 9.62 electrons, and dxy + dx²−y² − (dxz + dyz)/2 − dz² is −0.07, with z along the axis of Vzz. These counts move charge from anions to cations, so they compare only between sites with like neighbours, and to about 0.03 electron. A positive imbalance makes Vzz more positive, but uneven p orbitals, which aren't counted, often outweigh it.", "The gradient at Au is less sure than the known error says. Those of linear gold(I) were 11 to 38% too small, and those of square-planar gold(III) up to 1.9 mm/s off, most of all where the measured one is near zero.", "The gradient at Ni is less sure than the known error says. In our repeats of gradients over 0.3 × 10²¹ V/m² that passed our other checks, our DFT code's and VASP's sizes differed by over a quarter at 17 of 48 sites of Ni, against 4% of the sites of most other elements.", "At Hf, Ni and Zn, a coarser mesh of k-points may change the gradient by up to a quarter, or by 0.04 × 10²¹ V/m² where it is small.", "Where the asymmetry is near 1, Vzz's sign and axis say little."]}, "run_times": {"this_property": ["Our DFT code, r²SCAN single point with electric field gradients (9 atoms, 3,456 k-points): 2.8 min on 4 vCPUs (Intel Xeon).", "Our DFT code, r²SCAN single point with electric field gradients on a coarser k-mesh as a check (9 atoms, 1,539 k-points): 43 s on 4 vCPUs (Intel Xeon).", "Our DFT code, r²SCAN single point (9 atoms, 735 k-points): 50 s on 4 vCPUs (AMD EPYC).", "Together these used 17 vCPU-minutes."]}}